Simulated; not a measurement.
{"series": "Zn(C2H5)(acac)* (acac is acetylacetonate, C5H7O2), on the clean faces of conductors", "what_changes": "the face", "about": "These values are gathered from the members' own records, and the series may have further members that aren't given here. A pair of members is compared in the methods that have both. The methods disagree on it if two put it in opposite orders, each by more than any stated margin, and it's otherwise too close to tell if one is within that margin. Signs are counted likewise. A percentage is null where the mean size is within the margin. Agreement between methods doesn't show that they're right.", "quantities": [{"quantity": "the energy of Zn(C2H5)(acac)(g) → Zn(C2H5)(acac)*, in eV", "methods_and_checks": ["Plane-wave PAW DFT. rev-vdW-DF2 made the structures and vibrations, from starts that learned potentials proposed, and r²SCAN+rVV10, optB88-vdW and RPBE are single points on those structures. optB88-vdW is close kin to rev-vdW-DF2, so their agreement shows little, and RPBE has no dispersion, so it binds large fragments too weakly. A star marks what is adsorbed. Each fragment is alone in its cell on a clean face, where a film that grows is crowded and rough. Energies are electronic, with no zero-point energy unless they say so. Against 9 binding energies of H, O and small molecules on Ru, Rh and Ir, derived from measurements, the mean absolute error was 0.33 eV (29% of the mean size) in rev-vdW-DF2, 0.49 (43%) in r²SCAN+rVV10, 0.33 (29%) in optB88-vdW and 0.29 (25%) in RPBE. In rev-vdW-DF2, all of them were too strong. RPBE's error is mostly that of NH₃ and two alkanes, which it binds too weakly or not at all. In rev-vdW-DF2, 7 differences between them of over 0.2 eV (0.61 on average) were 25% off, and 100% had the right sign. So rev-vdW-DF2 missed our pass mark (0.2 eV and 25%, with differences under 50% off and 85% right in sign). Trends between faces are barely tested. No measured case had a halogen, a precursor or a large ligand, or was on Mo or a compound. In all 26 whole reactions that were checked against tabulated enthalpies (of metal halides, carbonyls and RuO₄), all four methods put the way from the gaseous precursor to the film too far uphill, by a mean 1.6 to 1.9 eV a molecule (47% to 57% of the mean size). Their spread doesn't show this error, and how it's shared among the steps is unknown."], "members": [{"member": "Co(0001)", "note": "In DFT 3 of its 4 starts didn't stay whole, and the lowest of those became Zn(C2H5)* + acac*, so this minimum may be a high and short-lived one, whose energy is no guide to how strongly the face binds it.", "rev-vdW-DF2": -1.73, "r²SCAN+rVV10": -1.89, "optB88-vdW": -1.67, "RPBE": 0.71}, {"member": "Cu(111)", "rev-vdW-DF2": -1.19, "r²SCAN+rVV10": -1.68, "optB88-vdW": -1.37, "RPBE": 0.58}, {"member": "Ir(111)", "rev-vdW-DF2": -2.56, "r²SCAN+rVV10": -3.3, "optB88-vdW": -2.51, "RPBE": -0.04}, {"member": "Mo(110)", "note": "In DFT 2 of its 6 starts didn't stay whole, and the lowest of those became Zn(C2H5)* + acac*, so this minimum may be a high and short-lived one, whose energy is no guide to how strongly the face binds it.", "rev-vdW-DF2": -3.52, "r²SCAN+rVV10": -3.96, "optB88-vdW": -3.43, "RPBE": -1.17}, {"member": "Ni(111)", "note": "In DFT 1 of its 4 starts didn't stay whole, and the lowest of those became Zn(C2H5)* + acac*, so this minimum may be a high and short-lived one, whose energy is no guide to how strongly the face binds it.", "rev-vdW-DF2": -1.96, "r²SCAN+rVV10": -2.47, "optB88-vdW": -2.0, "RPBE": 0.49}, {"member": "Pt(111)", "note": "It is 0.42 eV higher in rev-vdW-DF2 in the lowest pose found with no bond past the usual limit. It has a pose 0.32 eV lower in rev-vdW-DF2 that counts as broken, though its Zn–C distance is only 2.66 Å, so its energy depends on where a bond is taken to end. In DFT 3 of its 6 starts didn't stay whole, and the lowest of those became Zn(acac)* + C2H5*, so this minimum may be a high and short-lived one, whose energy is no guide to how strongly the face binds it.", "rev-vdW-DF2": -2.46, "r²SCAN+rVV10": -3.24, "optB88-vdW": -2.47, "RPBE": 0.0}, {"member": "Rh(111)", "rev-vdW-DF2": -2.36, "r²SCAN+rVV10": -3.03, "optB88-vdW": -2.37, "RPBE": 0.16}, {"member": "Ru(0001)", "rev-vdW-DF2": -2.59, "r²SCAN+rVV10": -3.25, "optB88-vdW": -2.46, "RPBE": 0.05}], "agreement": {"margin": 0.05, "all methods but RPBE": {"on_each_member's_sign": {"agree": 8, "disagree": 0}, "on_each_pair's_order": {"agree": 25, "disagree": 0, "too_close_to_tell": 3}}, "all methods": {"on_each_member's_sign": {"agree": 1, "disagree": 4, "too_close_to_tell": 3}, "on_each_pair's_order": {"agree": 24, "disagree": 1, "too_close_to_tell": 3}}, "r²SCAN+rVV10 against rev-vdW-DF2": {"on_each_member's_sign": {"agree": 8, "disagree": 0}, "on_each_pair's_order": {"agree": 26, "disagree": 0, "too_close_to_tell": 2}, "mean_difference": -0.556, "mean_absolute_difference_as_percent_of_the_mean_size": 24.2, "mean_absolute_difference_in_changes_between_members_as_percent_of_their_mean_size": 29.0}, "optB88-vdW against rev-vdW-DF2": {"on_each_member's_sign": {"agree": 8, "disagree": 0}, "on_each_pair's_order": {"agree": 25, "disagree": 0, "too_close_to_tell": 3}, "mean_difference": 0.0112, "mean_absolute_difference_as_percent_of_the_mean_size": 3.1, "mean_absolute_difference_in_changes_between_members_as_percent_of_their_mean_size": 13.7}, "RPBE against rev-vdW-DF2": {"on_each_member's_sign": {"agree": 1, "disagree": 4, "too_close_to_tell": 3}, "on_each_pair's_order": {"agree": 24, "disagree": 1, "too_close_to_tell": 3}, "mean_difference": 2.39, "mean_absolute_difference_as_percent_of_the_mean_size": 104.2, "mean_absolute_difference_in_changes_between_members_as_percent_of_their_mean_size": 31.9}}}]}